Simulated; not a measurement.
{"subject": "A step of wet etching: the Si–O bond of Si(CH₃)₂(OH)–OSiH₃, attacked in water by HF₂⁻ with NH₄⁺, with 3 further water molecules", "context": "The cluster is a free molecule that stands for one site of a low-k organosilicate, with no lattice to hold it. The etchant is met in buffered HF. Clusters and etchants are crossed systematically, so this needn't be a workable etch, and one step's rate isn't a film's etch rate.", "cluster_smiles": "C[Si:1](C)(O)[O:2][SiH3]", "etchant_smiles": "[F-:3].F.[NH4+]", "numbered_atoms": "1 is the centre, 2 leaves it, and 3 or an atom like it attacks. Protons on N, O, S and halogens are free to move, so the names are of the starting forms.", "total_charge": 0, "method": {"search": "A learned potential (OrbMol-v2), with a correction for the solvent that we fitted to DFT, searched at random for the complexes, intermediates and saddles, with protons passing directly or by way of the other molecules. It kept only paths on which the named etchant breaks the named bond, though a water may bind the centre too, and which leave the cluster's other bonds whole. So an attack by another of the molecules, on another bond or on a capping group may be faster. Most of that search ran on a quicker network that we taught to copy the potential, which then refined the lowest. All structures are closed shells, so no path by way of radicals, or of the solid's own electrons and holes, was searched.", "structures_and_vibrations": "B3LYP-D4 in PySCF, in a C-PCM continuum of water with SMD's radii (but at least 2 Å for metals), then converged the lowest candidates, followed each saddle downhill to both its ends by relaxations in short steps, and gave the vibrations, by differences of its forces. Its basis is def2-SVP on H to F, and def2-TZVP on heavier atoms without the main groups' f functions, with diffuse functions on N, chalcogens and halogens. Every structure, vibration and energy here is from DFT or beyond. ", "energies": "Final energies are single points by PySCF, in the def2-TZVPD basis with density fitting, in SMD's continuum of water at 25 °C, with SMD18's radii for Br and I and at least 2 Å for each metal. Elements past Kr have def2's scalar-relativistic core potentials, and there is no other relativity, no spin–orbit coupling and no counterpoise correction. The second continuum is C-PCM, with 1.2 times the van der Waals radii (1.32 Å for H, and at least 2.4 Å for metals) and no surface tensions. The values in a vacuum are on the same structures. There most ions with two or more negative charges don't bind their last electrons, which only the basis holds in. CCSD(T) is a composite estimate of its basis limit in a vacuum, with ωB97M-V's solvation energy added: Hartree–Fock in quadruple zeta, MP2's correlation extrapolated from triple and quadruple zeta (both by PySCF), and Psi4's DLPNO-CCSD(T) less its local MP2 in triple zeta, with its normal cut-offs, but for a tight one on pairs and looser ones on triples. The bases are jun-cc-pV(n+d)Z for H, B to F and Al to Cl, cc-pwCVnZ for the d block, and aug-cc-pwCVnZ less its highest diffuse shell for the heavier p block, with core potentials from Cu on. The d block's outer cores and the heavier p block's d shells are correlated, and other cores are frozen. On 14 small reactions of ours, the local approximation was 0.014 eV (0.6% of their mean size) from canonical CCSD(T) on average, and at most 0.04 eV (3%), and bound every complex a little too weakly.", "charges_and_bond_orders": "Charges, Wiberg's bond orders (both in intrinsic atomic orbitals) and frontier levels are ωB97M-V's in SMD. Atoms are numbered by their lines in that point's own structure, and angles are in degrees.", "free_energies": "A free energy adds to each method's energy the zero-point and thermal terms of a rigid rotor and harmonic oscillator, with Grimme's free-rotor entropy for soft modes, at 1 mol/L. Each state is the lowest arrangement that was found for it, with no symmetry number or entropy of conformers, so values are for one bond. Changes of conformer and of hydrogen bonds, the moves of protons away from an intermediate's centre or within the reactants' and products' complexes, and a metal's uptake of water are all taken to be fast.", "barriers_and_rates": "The barrier is the largest rise in free energy along the path, from the separate reactants, their complex, or any intermediate that is reached before that rise's top. B3LYP-D4, with estimated thermal terms, judges which minima off the path are so reached. But where such a minimum seemed deep enough to raise the barrier, and its way in lay within about 30 kJ/mol of that top, ωB97M-V at 25 °C settles it for all methods. Every method's barrier is along the path that is lowest by ωB97M-V, which needn't be its own lowest. Rates are Eyring's, with no tunnelling or recrossing. The continuum is that of pure water at 25 °C at every temperature, which is a rough stand-in for a hot or concentrated bath, and its own entropy is counted in the energy. Bringing molecules together costs a gas's entropy here, so a barrier from the separate reactants probably grows too fast with temperature, by roughly 15 kJ/mol in 100 K, and these rates give no reliable activation energy."}, "known_errors": "These calculations missed their check against measurements, in every method. On 31 measured rates of molecules in water, ωB97M-V's barriers are 13 kJ/mol (17%) off on average, which is over a hundredfold in rate. It orders 49 of 53 clearly different pairs of molecules' rates rightly, but its differences are about as far off as the measured ones are large. Against 19 etch rates of Si, Ge and their compounds, each taken as one site's barrier, it's 27 kJ/mol (30%) off, and orders only 16 of 21 clear pairs rightly, so it doesn't predict selectivities. Its 22 activation energies are 30 kJ/mol (51%) too low on average. No molecule tested an oxidation, fluoride's attack on Si, or any bond of Si or Ge but Si–O, and nothing tested HfO₂, ZrO₂, a low-k film or any III–V compound but AlN. For Si–O bonds, ωB97M-V's barriers are 13 kJ/mol (19%) too high on average for four methylsiloxanes with H₃O⁺ and OH⁻, but 30 (30%) too low against six etch rates of silica. In our own tests, three new searches in place of the one, with an earlier and less thorough way of following them up, moved 102 barriers by 4 kJ/mol (6%) on average, 13 of them by over 10, and by at most 26. Converging and vibrating the structures again in a triple-zeta basis on every atom moved 21 smaller cases' barriers by 1.2 kJ/mol (1.4%) on average, and by at most 4. The forces leave out the grid's response. Adding it, on a finer grid, moved 34 structures' free energies by 0.3 kJ/mol on average (0.4% of a typical barrier), and by at most 3.", "separate_reactants": {"about": "The zero of every level is the cluster alone at 1 mol/L, and the etchant together with its waters at 1 mol/L, each in the continuum. That leaves out the coming together of HF₂⁻ and NH₄⁺ from a dilute bath, whose free energy is +11 kJ/mol by ωB97M-V at 1 mol/L, from three waters round each.", "cluster": {"centre": "Si2", "centre's_charge": 1.73, "centre's_neighbours": [{"atoms": "Si2–O5", "group": "O(Si), which leaves", "length_ang": 1.656, "bond_order": 0.71, "charge": -1.01, "hydrogen_bonds_accepted": 0}, {"atoms": "Si2–C1", "group": "CH₃", "length_ang": 1.851, "bond_order": 0.82, "charge": -0.93, "angle_from_the_leaving_atom": 110}, {"atoms": "Si2–C3", "group": "CH₃", "length_ang": 1.852, "bond_order": 0.81, "charge": -0.93, "angle_from_the_leaving_atom": 107}, {"atoms": "Si2–O4", "group": "OH", "length_ang": 1.665, "bond_order": 0.75, "charge": -0.91, "hydrogen_bonds_accepted": 0, "angle_from_the_leaving_atom": 109}], "highest_filled_eV": -10.404, "lowest_empty_eV": 0.868}, "etchant_with_its_waters": {"molecules": "HF₂⁻ + NH₄⁺ + 3 H₂O", "highest_filled_eV": -11.541}}, "mechanism": "associative: the centre takes a new group, and the bond breaks afterwards", "lowest_path_found": [{"point": "the reactants' complex", "molecules": "Si₂C₂H₁₀O₂ + HF₂⁻ + NH₄⁺ + 3 H₂O", "free_energy_at_25_C_kJ_per_mol": {"ωB97M-V": 24.9, "PBE0-D3(BJ)": 17.6, "r²SCAN-D4": 19.0, "LC-ωPBE-D3(BJ)": 23.2, "ωB97M-V in C-PCM": 24.6}, "energy_without_thermal_terms_by_ωB97M-V_kJ_per_mol": -38.5, "centre": "Si2", "centre's_charge": 1.72, "centre's_neighbours": [{"atoms": "Si2–O5", "group": "O(Si), which leaves", "length_ang": 1.674, "bond_order": 0.68, "charge": -1.0, "hydrogen_bonds_accepted": 1}, {"atoms": "Si2–C1", "group": "CH₃", "length_ang": 1.855, "bond_order": 0.81, "charge": -0.93, "angle_from_the_leaving_atom": 108}, {"atoms": "Si2–C3", "group": "CH₃", "length_ang": 1.848, "bond_order": 0.83, "charge": -0.92, "angle_from_the_leaving_atom": 109}, {"atoms": "Si2–O4", "group": "OH", "length_ang": 1.653, "bond_order": 0.76, "charge": -0.9, "hydrogen_bonds_accepted": 1, "angle_from_the_leaving_atom": 106}]}, {"point": "saddle 1", "what": "Between the two ends of its descents, Si2–F7 forms.", "unstable_mode_per_cm": "131i", "that_mode_mostly_changes": ["Si2–F7"], "free_energy_at_25_C_kJ_per_mol": {"ωB97M-V": 73.0, "PBE0-D3(BJ)": 75.2, "r²SCAN-D4": 69.8, "LC-ωPBE-D3(BJ)": 75.4, "ωB97M-V in C-PCM": 76.1}, "energy_without_thermal_terms_by_ωB97M-V_kJ_per_mol": 9.3, "centre": "Si2", "centre's_charge": 1.69, "centre's_neighbours": [{"atoms": "Si2–O5", "group": "O(Si), which leaves", "length_ang": 1.745, "bond_order": 0.57, "charge": -1.01, "hydrogen_bonds_accepted": 1}, {"atoms": "Si2–C1", "group": "CH₃", "length_ang": 1.868, "bond_order": 0.81, "charge": -0.9, "angle_from_the_leaving_atom": 98}, {"atoms": "Si2–C3", "group": "CH₃", "length_ang": 1.868, "bond_order": 0.81, "charge": -0.91, "angle_from_the_leaving_atom": 99}, {"atoms": "Si2–O4", "group": "OH", "length_ang": 1.691, "bond_order": 0.7, "charge": -0.87, "hydrogen_bonds_accepted": 1, "angle_from_the_leaving_atom": 93}, {"atoms": "Si2–F7", "group": "F", "length_ang": 2.162, "bond_order": 0.23, "charge": -0.68, "hydrogen_bonds_accepted": 1, "angle_from_the_leaving_atom": 171}]}, {"point": "intermediate 1", "what": "an adduct", "molecules": "Si₂C₂H₁₀O₂F⁻ + HF + NH₄⁺ + 3 H₂O", "free_energy_at_25_C_kJ_per_mol": {"ωB97M-V": 65.2, "PBE0-D3(BJ)": 67.9, "r²SCAN-D4": 59.6, "LC-ωPBE-D3(BJ)": 67.2, "ωB97M-V in C-PCM": 65.7}, "energy_without_thermal_terms_by_ωB97M-V_kJ_per_mol": 0.9, "centre": "Si2", "centre's_charge": 1.69, "centre's_neighbours": [{"atoms": "Si2–O5", "group": "O(Si), which leaves", "length_ang": 1.821, "bond_order": 0.48, "charge": -1.01, "hydrogen_bonds_accepted": 1}, {"atoms": "Si2–C1", "group": "CH₃", "length_ang": 1.877, "bond_order": 0.8, "charge": -0.91, "angle_from_the_leaving_atom": 96}, {"atoms": "Si2–C3", "group": "CH₃", "length_ang": 1.881, "bond_order": 0.79, "charge": -0.9, "angle_from_the_leaving_atom": 92}, {"atoms": "Si2–O4", "group": "OH", "length_ang": 1.711, "bond_order": 0.68, "charge": -0.86, "hydrogen_bonds_accepted": 1, "angle_from_the_leaving_atom": 86}, {"atoms": "Si2–F7", "group": "F", "length_ang": 1.855, "bond_order": 0.39, "charge": -0.66, "hydrogen_bonds_accepted": 1, "angle_from_the_leaving_atom": 170}]}, {"point": "saddle 2", "what": "Between the two ends of its descents, Si2–O5 breaks and H23 moves from F7 to O5.", "unstable_mode_per_cm": "90i", "that_mode_mostly_changes": ["Si2–O5"], "free_energy_at_25_C_kJ_per_mol": {"ωB97M-V": 64.7, "PBE0-D3(BJ)": 70.0, "r²SCAN-D4": 66.0, "LC-ωPBE-D3(BJ)": 68.6, "ωB97M-V in C-PCM": 67.1}, "energy_without_thermal_terms_by_ωB97M-V_kJ_per_mol": 2.6, "note": "By ωB97M-V, with the thermal terms, it lies under a neighbouring minimum, and so is no barrier from that side.", "centre": "Si2", "centre's_charge": 1.72, "centre's_neighbours": [{"atoms": "Si2–O5", "group": "OH(Si), which leaves", "length_ang": 2.26, "bond_order": 0.21, "charge": -0.9, "hydrogen_bonds_accepted": 0}, {"atoms": "Si2–C1", "group": "CH₃", "length_ang": 1.86, "bond_order": 0.82, "charge": -0.91, "angle_from_the_leaving_atom": 85}, {"atoms": "Si2–C3", "group": "CH₃", "length_ang": 1.86, "bond_order": 0.83, "charge": -0.91, "angle_from_the_leaving_atom": 85}, {"atoms": "Si2–O4", "group": "OH", "length_ang": 1.684, "bond_order": 0.71, "charge": -0.87, "hydrogen_bonds_accepted": 1, "angle_from_the_leaving_atom": 79}, {"atoms": "Si2–F8", "group": "F", "length_ang": 1.714, "bond_order": 0.51, "charge": -0.61, "hydrogen_bonds_accepted": 1, "angle_from_the_leaving_atom": 173}], "other_changing_bonds": [{"atoms": "O5–H23", "length_ang": 1.057, "bond_order": 0.6}, {"atoms": "F7–H23", "length_ang": 1.363, "bond_order": 0.23}]}, {"point": "the products' complex", "molecules": "SiC₂H₇OF + SiH₄O + F⁻ + NH₄⁺ + 3 H₂O", "free_energy_at_25_C_kJ_per_mol": {"ωB97M-V": 24.2, "PBE0-D3(BJ)": 20.1, "r²SCAN-D4": 16.3, "LC-ωPBE-D3(BJ)": 27.8, "ωB97M-V in C-PCM": 30.2}, "energy_without_thermal_terms_by_ωB97M-V_kJ_per_mol": -42.0, "centre": "Si2", "centre's_charge": 1.77, "centre's_neighbours": [{"atoms": "Si2–O5", "group": "OH(Si), which leaves", "length_ang": 3.753, "bond_order": 0, "charge": -0.89, "hydrogen_bonds_accepted": 2}, {"atoms": "Si2–C1", "group": "CH₃", "length_ang": 1.845, "bond_order": 0.84, "charge": -0.93}, {"atoms": "Si2–C3", "group": "CH₃", "length_ang": 1.847, "bond_order": 0.82, "charge": -0.94}, {"atoms": "Si2–O4", "group": "OH", "length_ang": 1.641, "bond_order": 0.78, "charge": -0.9, "hydrogen_bonds_accepted": 1}, {"atoms": "Si2–F7", "group": "F", "length_ang": 1.649, "bond_order": 0.59, "charge": -0.59, "hydrogen_bonds_accepted": 1}]}], "barrier": {"at_25_C_kJ_per_mol": {"ωB97M-V": 73.0, "PBE0-D3(BJ)": 75.2, "r²SCAN-D4": 69.8, "LC-ωPBE-D3(BJ)": 75.4, "ωB97M-V in C-PCM": 76.1}, "range_over_the_methods_kJ_per_mol": 6.3, "that_range_as_percent_of_ωB97M-V's_barrier": 9, "by_ωB97M-V_it_runs": "from the separate reactants to saddle 1", "its_parts_by_ωB97M-V_kJ_per_mol": {"energy_in_a_vacuum": -16.0, "the_continuum": 25.3, "zero_point_energy": 8.6, "thermal_enthalpy": -1.6, "minus_T_times_entropy": 56.7}, "the_same_rise_by_the_structures'_B3LYP-D4_kJ_per_mol": 80.5}, "rates": [{"celsius": 25, "barrier_by_ωB97M-V_kJ_per_mol": 73.0, "log10_of_the_rate_per_second_with_1_mol_per_L_of_etchant_with_its_parts_together": {"ωB97M-V": 0.0, "PBE0-D3(BJ)": -0.4, "r²SCAN-D4": 0.6, "LC-ωPBE-D3(BJ)": -0.4, "ωB97M-V in C-PCM": -0.5}}, {"celsius": 80, "barrier_by_ωB97M-V_kJ_per_mol": 83.9, "log10_of_the_rate_per_second_with_1_mol_per_L_of_etchant_with_its_parts_together": {"ωB97M-V": 0.5, "PBE0-D3(BJ)": 0.1, "r²SCAN-D4": 0.9, "LC-ωPBE-D3(BJ)": 0.1, "ωB97M-V in C-PCM": 0.0}}], "net_reaction": {"about": "That bond's reaction with the neutral reagent, between separate molecules in the continuum with no explicit water, each at 1 mol/L but for water, which is pure. Against eight measured equilibria, ωB97M-V's net reactions are 28 kJ/mol (109%) too favourable for the four in which HF replaces a borate's OH, and 6 (47%) off on average for the rest. Against the NBS tables (Wagman et al., J. Phys. Chem. Ref. Data 11, Suppl. 2, 1982), ωB97M-V in SMD hydrates a lone HF 14 kJ/mol (43%) too weakly, and a water 4 kJ/mol (16%) too strongly, which by itself makes the side with HF too high.", "smiles": "C[Si](C)(O)O[SiH3] + F >> C[Si](C)(O)F + O[SiH3]", "free_energy_at_25_C_kJ_per_mol": {"ωB97M-V": -35.9, "PBE0-D3(BJ)": -33.6, "r²SCAN-D4": -38.2, "LC-ωPBE-D3(BJ)": -32.8, "CCSD(T)": -33.4, "ωB97M-V in C-PCM": -32.7}, "energy_without_thermal_terms_by_ωB97M-V_kJ_per_mol": -30.5}, "other_saddles_or_held_points": {"about": "These are the structures' own B3LYP-D4 energies, with no thermal terms, above the reactants' complex. None is on the paths above.", "list": [{"between": ["the products' complex", "an adduct"], "is_a_saddle": true, "energy_kJ_per_mol": 78.1, "changing_bonds_ang": ["Si–O 2.21"]}]}, "starts_in_the_search": 10795, "series": ["Si–OSiH₃, with OH or CH₃ on the centre, in which what changes is the number of CH₃ groups on the centre", "Si(CH₃)₂(OH)–OSiH₃ with each etchant"], "structures_ang": {"the separate cluster": ["C 1.816 -0.367 -0.385", "Si -0.008 -0.113 -0.574", "C -0.929 -1.588 -1.212", "O -0.174 1.186 -1.602", "O -0.674 0.280 0.891", "Si -0.570 1.307 2.169", "H 2.277 -0.633 -1.350", "H 2.020 -1.183 0.328", "H 2.305 0.546 -0.009", "H -0.834 -2.437 -0.515", "H -0.529 -1.900 -2.190", "H -2.001 -1.363 -1.333", "H -1.065 1.419 -1.903", "H 0.836 1.416 2.635", "H -1.414 0.773 3.263", "H -1.056 2.657 1.786"], "the reactants' complex": ["C 3.164 1.222 0.009", "Si 1.319 1.045 -0.069", "C 0.407 2.652 -0.046", "O 0.742 0.135 1.184", "O 0.929 0.219 -1.471", "Si 1.664 -0.344 -2.842", "F -1.586 -2.913 0.666", "F -2.511 -2.137 2.638", "N -1.803 -0.836 -1.103", "O -3.194 1.160 0.338", "O 1.014 -2.510 0.970", "O -1.662 0.492 2.481", "H 3.456 1.767 0.922", "H 3.658 0.237 0.027", "H 3.544 1.785 -0.859", "H 0.571 3.180 0.907", "H 0.754 3.305 -0.864", "H -0.675 2.489 -0.169", "H 0.907 -0.849 1.163", "H 2.825 -1.198 -2.492", "H 2.124 0.790 -3.679", "H 0.657 -1.140 -3.581", "H -2.099 -2.508 1.742", "H -2.258 -1.118 -1.976", "H -1.974 -0.426 2.626", "H -0.854 -0.482 -1.309", "H -1.736 -1.658 -0.458", "H -2.661 1.005 1.162", "H -2.956 2.054 0.049", "H 0.059 -2.752 0.872", "H 1.318 -2.975 1.763", "H -2.358 -0.076 -0.643", "H -0.785 0.386 2.042"], "saddle 1": ["C 0.126 1.317 1.367", "Si 0.998 -0.234 0.802", "C 2.260 -1.014 1.938", "O 1.119 -0.602 -0.844", "O -0.325 -1.347 1.040", "Si -0.444 -2.981 1.109", "F 2.572 1.112 0.184", "F -0.286 2.805 -2.110", "N -2.156 0.712 -1.842", "O -2.809 -0.201 0.752", "O -0.653 -1.553 -2.629", "O 1.824 3.134 -1.052", "H 0.833 2.071 1.740", "H -0.440 1.766 0.536", "H -0.591 1.079 2.168", "H 3.150 -0.389 2.089", "H 1.798 -1.212 2.920", "H 2.589 -1.985 1.531", "H 1.835 -0.097 -1.258", "H -1.830 -3.367 0.743", "H -0.162 -3.479 2.481", "H 0.503 -3.640 0.173", "H 0.637 2.938 -1.623", "H -2.975 0.960 -2.406", "H -2.453 0.498 -0.862", "H -1.698 -0.142 -2.233", "H -1.478 1.496 -1.856", "H -2.920 0.484 1.428", "H -1.919 -0.591 0.930", "H 0.023 -1.301 -1.948", "H -1.012 -2.405 -2.337", "H 2.133 2.311 -0.523", "H 1.752 3.858 -0.410"], "intermediate 1": ["C -0.857 2.821 0.150", "Si 0.080 1.226 0.465", "C 1.950 1.193 0.262", "O -0.818 -0.122 1.018", "O -0.171 0.537 -1.201", "Si -0.461 1.125 -2.691", "F 0.292 1.618 2.266", "F -1.048 -3.290 -1.658", "N -2.700 -1.359 -0.515", "O 1.604 -2.454 1.383", "O 1.620 -0.470 3.313", "O 0.813 -1.939 -1.137", "H -0.434 3.357 -0.716", "H -0.840 3.505 1.010", "H -1.910 2.599 -0.092", "H 2.483 1.755 1.042", "H 2.227 1.603 -0.723", "H 2.313 0.152 0.286", "H -2.209 -2.131 -1.009", "H 0.454 2.245 -3.045", "H -0.259 0.032 -3.679", "H -1.857 1.621 -2.833", "H -0.167 -2.689 -1.413", "H -3.451 -1.746 0.066", "H -2.000 -0.845 0.090", "H 2.497 -2.829 1.399", "H -3.110 -0.716 -1.200", "H 1.624 -1.716 2.044", "H -0.948 -0.129 1.977", "H 1.178 0.350 2.987", "H 2.529 -0.201 3.515", "H 1.111 -2.103 -0.199", "H 0.465 -0.999 -1.162"], "saddle 2": ["C -0.414 1.430 0.990", "Si 0.037 1.366 -0.814", "C 1.211 2.612 -1.540", "O -0.107 -0.122 -1.589", "O 1.907 0.317 -0.101", "Si 2.751 -0.743 -1.052", "F 2.389 0.047 2.253", "F -1.423 1.988 -1.465", "N -0.678 -2.240 0.245", "O 1.106 -2.175 2.423", "O -3.156 -1.184 1.135", "O -3.758 0.661 -0.814", "H -0.498 0.422 1.420", "H -1.375 1.946 1.132", "H 0.358 1.968 1.561", "H 1.925 2.963 -0.780", "H 0.666 3.481 -1.941", "H 1.794 2.164 -2.361", "H -0.799 -0.155 -2.267", "H 2.140 -2.096 -1.070", "H 2.820 -0.216 -2.433", "H 4.129 -0.870 -0.511", "H 2.099 0.250 0.936", "H -0.384 -1.572 -0.493", "H -0.755 -3.182 -0.149", "H 0.019 -2.239 1.029", "H -1.608 -1.928 0.606", "H 1.636 -1.323 2.394", "H 1.763 -2.886 2.412", "H -3.014 -0.705 1.966", "H -3.373 -0.483 0.471", "H -2.977 1.200 -1.054", "H -4.432 1.303 -0.541"], "the products' complex": ["C 1.209 -1.441 -2.214", "Si 1.589 -1.232 -0.421", "C 2.744 -2.469 0.317", "O 0.171 -1.136 0.400", "O -1.988 -0.122 -0.663", "Si -3.043 -1.053 -1.541", "F 2.329 0.232 -0.249", "F 0.017 -0.333 2.738", "N -0.389 2.970 1.078", "O -2.187 0.964 2.022", "O -0.589 2.084 -1.628", "O 1.761 1.587 2.322", "H 0.660 -2.382 -2.381", "H 0.586 -0.610 -2.580", "H 2.135 -1.474 -2.810", "H 3.715 -2.461 -0.205", "H 2.318 -3.482 0.238", "H 2.921 -2.252 1.383", "H 0.136 -0.856 1.389", "H -4.164 -0.166 -1.926", "H -2.388 -1.593 -2.758", "H -3.549 -2.186 -0.726", "H -1.166 -0.557 -0.279", "H -0.361 2.779 0.053", "H -1.175 2.415 1.482", "H -0.516 3.970 1.256", "H 0.490 2.622 1.523", "H -2.332 0.604 1.125", "H -1.406 0.453 2.358", "H 0.222 1.726 -2.021", "H -1.113 1.291 -1.371", "H 1.132 0.849 2.549", "H 2.234 1.260 1.539"]}, "run_times": ["search by a learned potential (OrbMol-v2) plus a model of solvation (33 atoms): 888 s on 32 vCPUs (AMD EPYC).", "convergence of saddles, with the descents to their ends, by B3LYP-D4 in C-PCM water, in PySCF, 5 runs (33 atoms): 733 to 2,871 s each on 8 vCPUs (AMD EPYC, Intel Xeon).", "relaxation of the lowest candidates by B3LYP-D4 in C-PCM water, in PySCF, 4 runs (33 atoms): 65 to 648 s each on 8 vCPUs (AMD EPYC, Intel Xeon).", "vibrations by B3LYP-D4 in C-PCM water, in PySCF, 5 runs (33 atoms): 799 to 899 s each on 32 vCPUs (AMD EPYC, Intel Xeon).", "def2-TZVPD single points in PySCF, in four functionals in SMD water, and in ωB97M-V also in C-PCM and a vacuum, 8 runs (33 atoms): 682 to 975 s each on 8 vCPUs (AMD EPYC, Intel Xeon).", "search by a learned potential (OrbMol-v2) plus a model of solvation, 3 runs (12 to 17 atoms): 17 to 483 s each on 16 vCPUs (AMD EPYC, Intel Xeon).", "relaxation of the lowest candidates by B3LYP-D4 in C-PCM water, in PySCF, 5 runs (2 to 17 atoms): 12 to 162 s each on 4 vCPUs (AMD EPYC).", "vibrations by B3LYP-D4 in C-PCM water, in PySCF, 2 runs (16 to 17 atoms): 156 to 161 s each on 16 vCPUs (AMD EPYC).", "search by a learned potential (OrbMol-v2) plus a model of solvation, 2 runs (2 to 6 atoms): 11 to 18 s each on 4 vCPUs (AMD EPYC).", "vibrations by B3LYP-D4 in C-PCM water, in PySCF, 3 runs (2 to 12 atoms): 7 to 175 s each on 4 vCPUs (AMD EPYC).", "def2-TZVPD single points in PySCF, in four functionals in SMD water, and in ωB97M-V also in C-PCM and a vacuum, 5 runs (2 to 17 atoms): 11 to 234 s each on 4 vCPUs (AMD EPYC)."]}